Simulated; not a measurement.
{"formula": "FeF2", "space_group": "P4_2/mnm", "property": "the elastic constants, and the bulk, shear and Young's moduli, in a hybrid", "method": {"name": "small strains in a hybrid, starting from the crystal as relaxed in r²SCAN0", "program": "dft", "run_in": "r²SCAN0", "as_run": ["The DFT code strained the relaxed crystal in r²SCAN0. Its stresses aren't corrected for its coarse k-mesh, since r²SCAN may not hold this insulator's state."], "in_general": "The crystal is strained slightly along each independent direction, in the hybrid that relaxed it and its own magnetic order. Each cell's atoms are relaxed on a coarse k-mesh, and r²SCAN's change of stress on a fine one corrects for that, except in a magnetic or correlated insulator, or where a strain nearly closes r²SCAN's gap. The moduli are Hill's means at 0 K. The DFT code relaxes the crystal and each strained cell's atoms, and gives the stresses. Our own scripts combine them and fit the constants."}, "caution": "Some of these results are doubtful; see the notes after them.", "values": {"bulk_modulus_in_GPa": 115, "shear_modulus_in_GPa": 37, "Young's_modulus_in_GPa": 100}, "structure": {"cell": {"a": 4.67, "c": 3.295}, "sites": [["Fe", "2a", 0, 0, 0], ["F", "4f", 0.3005, 0.3005, 0]], "relaxed_in": "r²SCAN0", "starting_structure": "a measured one from the Crystallography Open Database"}, "notes_on_the_results": {"notes": ["The DFT code strained the relaxed crystal in r²SCAN0. Its stresses aren't corrected for its coarse k-mesh, since r²SCAN may not hold this insulator's state.", "Elastic constants in GPa (atoms relaxed under strains of about 1%, x along a and y in the plane of a and b): C₁₁ = 131, C₁₂ = 103, C₁₃ = 96.8, C₃₃ = 189, C₄₄ = 37.4, C₆₆ = 87.2.", "A polycrystal, by Hill's mean: bulk modulus 115 GPa, shear modulus 36.7 GPa, Young's modulus 99.5 GPa, Poisson's ratio 0.36. The crystal is so anisotropic that the mean is only a rough guide, since Reuss's and Voigt's bounds put the shear modulus between 30.7 and 42.7 GPa."]}, "run_times": {"this_calculation": ["r²SCAN0 relaxation in a fixed cell for the elastic constants, 5 runs (6 atoms, 64 k-points, spin-polarised): from 61 s (5 steps) to 3.3 min (6 steps) on 16 vCPUs, summing to 11 min."]}}